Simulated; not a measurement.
{"material": "P4₂/mnm MoO₂(100) on Pnma NiSi(011)", "family": "joints between two conductors", "design": {"substrate": "NiSi", "film": "MoO2 P4_2/mnm", "fit": 1}, "method": "One abrupt interface between two stoichiometric slabs in vacuum, at 0 K, with the film strained to the substrate. Indices are on the axes of each space group's standard setting. Each crystal was relaxed beforehand in r²SCAN+rVV10 in VASP. The learned potential PET-MAD ranked its faces and endings, and with D3 chose the arrangement, and but for magnetic metals and some other magnets set the film's thinning and inner displacements and each slab's far face, which DFT holds as they are. r²SCAN+rVV10 in our DFT code (PAW, 480 eV, dipole correction) relaxed up to 6 Å on each side of the interface, and the same atoms of each slab alone, for up to three pairs of endings. The values are those of the pair with the highest work of separation less the cost of its two cuts, which is the potential's less what the bare slabs gain in DFT.", "check_against_measurements": {"summary": "The works were compared with published values for 30 pairs. The 6 pairs of solid elements, whose values rest on estimated surface energies, were 0.27 J/m² off (root mean square), but the 24 of a metal on a carbide, nitride or boride, mostly measured as liquid drops and then raised by 28% (the median by which the solid metals' calculated surface energies exceed their liquids' measured surface tensions), were 1.3 J/m² too high on average, and their differences hardly beat predicting none (1.15 against 1.26 J/m²). The work functions of 41 faces, nearly all of elements, were 0.31 eV off, and 0.11 eV too low on average. Works between other compounds, and the distance, are unchecked. About a fifth of the library was added after this comparison: most of its magnets, ordered alloys and semimetals, every crystal of over 24 atoms, and those with Pr, Nd or a noble gas.", "properties": {"work of separation": {"bar": "missed, with an error in a change of 1.18 J/m², against a bar of 0.45 and 1.44 for predicting no change", "least_change_taken_as_resolved": "1.45 J/m²"}, "contact potential": {"bar": "missed, with an error in a change of 0.41 eV, against a bar of 0.30 and 0.82 for predicting no change", "least_change_taken_as_resolved": "0.45 eV"}}}, "warnings": ["MoO₂ is taken to have no magnetic order, and so has no spin here, whether or not r²SCAN would give it a moment.", "Nothing tests how far the two crystals would react in time, or whether this interface could be grown. Other faces, endings or oxygen contents can give very different values."], "caution": "Some of these results are doubtful; see the notes after them.", "substrate": {"formula": "NiSi", "space_group": "Pnma", "lattice_lengths_A": [5.109, 3.329, 5.567], "face": "(011)", "cells_in_the_ending": 1, "outer_planes_before_relaxing": "Si₂, Ni₂ at 0.8 Å, Ni₂ at 1.1 Å, Si₂ at 1.9 Å", "on_the_relaxed_bare_face": "each element's outermost atom lies at a depth of 0.0 Å for Si and 0.8 Å for Ni", "bare_work_function_eV": 4.77}, "film": {"formula": "MoO2", "space_group": "P4_2/mnm", "lattice_lengths_A": [4.912, 4.912, 2.706], "face": "(100)", "cells_in_the_ending": 1, "outer_planes_before_relaxing": "O, Mo at 1.1 Å, O at 2.1 Å, O at 2.5 Å", "on_the_relaxed_bare_face": "each element's outermost atom lies at a depth of 0.0 Å for O and 1.4 Å for Mo", "note": "The lattice lengths are the unstrained crystal's, and the bare levels the strained film's.", "bare_work_function_eV": 6.38}, "fit": "5 cells of MoO₂(100) on 2 of NiSi(011), with [010] along [100], in 66.3 Å² and 155 atoms; the film is strained by +4.0% and −4.1% in the plane and −0.5% along its normal", "values": {"work_of_separation_J_per_m2": 1.68, "shortest_distance_across_A": 1.67, "contact_potential_eV": 1.61}, "standard_errors": {}, "definitions": {"work_of_separation_J_per_m2": "The energy to part the interface into two relaxed slabs, with the film still strained.", "shortest_distance_across_A": "The shortest distance between an atom of the substrate and one of the film.", "contact_potential_eV": "The film's work function less the substrate's, on the bare faces that join."}, "search": ["the learned potential PET-MAD, with D3's dispersion, relaxed 32 placings, and has a work of separation of 1.44 J/m² for this one", "NiSi ends, before relaxing and in one cell of its face, in Si₂, Ni₂ at 0.8 Å, Ni₂ at 1.1 Å, Si₂ at 1.9 Å", "MoO₂ ends, before relaxing and in one cell of its face, in O, Mo at 1.1 Å, O at 2.1 Å, O at 2.5 Å"], "other_endings": [], "bonding": "shortest distance across 1.67 Å (O–Si, the film's atom first); contacts within 1.17 times their covalent radii and 0.7 Å of both atoms' shortest: O–Si 6.0 per nm² at 1.67–1.70 Å, O–Ni 1.5 per nm² at 2.15 Å", "structure": {"cell_A": [[5.109, 0.0, 0.0], [0.0, 12.972, 0.0], [0.0, 0.0, 40.32]], "symbols": "Si Si Ni Ni Ni Ni Si Si Si Si Ni Ni Ni Ni Si Si Si Si Ni Ni Ni Ni Si Si Si Si Ni Ni Ni Ni Si Si Si Si Ni Ni Ni Ni Si Si Si Si Ni Ni Ni Ni Si Si Si Si Ni Ni Ni Ni Si Si Si Si Ni Ni Ni Ni Si Si Si Si Ni Ni Ni Ni Si Si Si Si Ni Ni Ni Ni Si Si O Mo O O Mo O O Mo O O Mo O O Mo O O Mo O O Mo O O Mo O O Mo O O Mo O O Mo O O Mo O O Mo O O Mo O O Mo O O Mo O O Mo O O Mo O O Mo O O Mo O O Mo O O Mo O O Mo O O Mo O O Mo O", "substrate_atoms": 80, "positions_from_the_learned_potential_A": [[1.68, 4.68, 6.71], [0.87, 1.44, 6.71], [2.55, 6.63, 7.44], [5.11, 3.39, 7.44], [2.49, 2.76, 7.68], [0.07, 6.0, 7.68], [3.49, 4.69, 8.36], [4.18, 1.45, 8.36], [1.62, 6.16, 9.42], [0.94, 2.92, 9.42], [2.61, 1.61, 10.16], [5.06, 4.85, 10.16], [2.53, 4.28, 10.49], [0.03, 1.04, 10.48], [3.48, 6.21, 11.26], [4.19, 2.97, 11.27], [1.64, 1.33, 12.21], [0.91, 4.57, 12.21], [2.6, 3.28, 12.98], [5.07, 0.03, 12.98], [2.51, 5.93, 13.33], [0.04, 2.69, 13.33], [3.47, 1.39, 14.11], [4.19, 4.64, 14.11], [1.65, 3.04, 15.04], [0.92, 6.24, 15.09], [2.59, 4.96, 15.9], [5.09, 1.71, 15.83], [2.5, 1.14, 16.15], [0.07, 4.34, 16.14], [3.49, 3.08, 16.83], [4.19, 6.2, 17.07], [1.6, 4.53, 18.07], [0.93, 1.19, 17.91], [2.65, 12.85, 18.54], [5.05, 3.12, 18.51], [2.56, 2.48, 18.73], [5.08, 5.85, 19.17], [3.52, 4.23, 19.8], [4.2, 1.16, 19.55], [1.68, 11.16, 6.71], [0.87, 7.92, 6.71], [2.55, 0.14, 7.44], [5.11, 9.88, 7.44], [2.49, 9.24, 7.68], [0.07, 12.48, 7.68], [3.49, 11.18, 8.36], [4.18, 7.93, 8.36], [1.62, 12.65, 9.42], [0.94, 9.4, 9.42], [2.61, 8.09, 10.16], [5.06, 11.34, 10.16], [2.53, 10.77, 10.49], [0.03, 7.52, 10.48], [3.48, 12.7, 11.26], [4.19, 9.45, 11.27], [1.64, 7.82, 12.21], [0.91, 11.06, 12.21], [2.6, 9.76, 12.98], [5.07, 6.52, 12.98], [2.51, 12.42, 13.33], [0.04, 9.18, 13.33], [3.47, 7.88, 14.11], [4.19, 11.12, 14.11], [1.61, 9.44, 15.06], [0.93, 12.75, 15.02], [2.57, 11.41, 15.8], [5.09, 8.13, 15.95], [2.53, 7.56, 16.22], [0.06, 10.85, 16.13], [3.47, 9.53, 16.79], [4.16, 12.78, 16.75], [1.67, 10.94, 17.91], [0.94, 7.66, 18.06], [2.64, 6.39, 18.85], [5.04, 9.66, 18.44], [2.54, 9.06, 18.77], [0.02, 12.22, 18.63], [3.54, 11.0, 19.65], [4.18, 7.96, 19.69], [5.0, 8.64, 33.61], [4.86, 7.34, 32.23], [3.66, 8.64, 31.36], [1.19, 7.34, 31.07], [2.26, 8.63, 29.85], [3.37, 7.34, 28.82], [0.81, 8.63, 28.59], [4.83, 7.34, 27.47], [3.74, 8.64, 26.36], [1.21, 7.35, 26.14], [2.28, 8.68, 25.09], [3.36, 7.33, 23.89], [0.86, 8.65, 23.59], [4.85, 7.24, 22.79], [4.55, 8.5, 21.26], [5.0, 11.23, 33.61], [4.86, 9.93, 32.23], [3.66, 11.23, 31.36], [1.19, 9.93, 31.07], [2.26, 11.23, 29.85], [3.37, 9.93, 28.82], [0.81, 11.23, 28.59], [4.83, 9.93, 27.47], [3.73, 11.23, 26.37], [1.16, 9.92, 26.14], [2.28, 11.21, 25.08], [3.35, 9.94, 23.88], [0.83, 11.23, 23.62], [4.76, 9.99, 22.68], [3.74, 11.17, 21.31], [5.0, 0.85, 33.61], [4.86, 12.53, 32.23], [3.66, 0.85, 31.36], [1.19, 12.52, 31.07], [2.26, 0.85, 29.85], [3.37, 12.52, 28.82], [0.81, 0.85, 28.59], [4.83, 12.53, 27.47], [3.72, 0.85, 26.35], [1.17, 12.53, 26.13], [2.27, 0.85, 25.06], [3.32, 12.51, 23.87], [0.8, 0.86, 23.56], [4.75, 12.45, 22.66], [4.6, 0.94, 21.18], [5.0, 3.45, 33.61], [4.86, 2.15, 32.23], [3.66, 3.45, 31.36], [1.19, 2.15, 31.07], [2.26, 3.44, 29.85], [3.37, 2.15, 28.82], [0.81, 3.45, 28.59], [4.83, 2.15, 27.47], [3.74, 3.44, 26.39], [1.17, 2.14, 26.13], [2.29, 3.45, 25.11], [3.32, 2.17, 23.89], [0.87, 3.43, 23.65], [4.74, 2.24, 22.71], [3.68, 3.72, 21.41], [5.0, 6.04, 33.61], [4.86, 4.74, 32.23], [3.66, 6.04, 31.36], [1.19, 4.74, 31.07], [2.26, 6.04, 29.85], [3.37, 4.74, 28.82], [0.81, 6.04, 28.59], [4.83, 4.74, 27.47], [3.75, 6.05, 26.38], [1.18, 4.74, 26.18], [2.31, 6.0, 25.13], [3.39, 4.75, 23.97], [0.91, 6.02, 23.73], [4.82, 4.72, 22.77], [0.02, 5.96, 21.29]], "relaxed_positions_A": [[1.68, 4.68, 6.71], [0.87, 1.44, 6.71], [2.55, 6.63, 7.44], [5.11, 3.39, 7.44], [2.49, 2.76, 7.68], [0.07, 6.0, 7.68], [3.49, 4.69, 8.36], [4.18, 1.45, 8.36], [1.62, 6.16, 9.42], [0.94, 2.92, 9.42], [2.61, 1.61, 10.16], [5.06, 4.85, 10.16], [2.53, 4.28, 10.49], [0.03, 1.04, 10.48], [3.48, 6.21, 11.26], [4.19, 2.97, 11.27], [1.64, 1.33, 12.21], [0.91, 4.57, 12.21], [2.6, 3.28, 12.98], [5.07, 0.03, 12.98], [2.51, 5.93, 13.33], [0.04, 2.69, 13.33], [3.47, 1.39, 14.11], [4.19, 4.64, 14.11], [1.64, 3.05, 15.07], [0.92, 6.25, 15.11], [2.59, 4.97, 15.94], [5.08, 1.73, 15.86], [2.49, 1.15, 16.17], [0.06, 4.37, 16.18], [3.48, 3.09, 16.9], [4.18, 6.24, 17.1], [1.61, 4.56, 18.13], [0.92, 1.24, 17.96], [2.63, 12.92, 18.64], [5.03, 3.18, 18.62], [2.55, 2.54, 18.82], [5.08, 5.89, 19.19], [3.5, 4.33, 19.87], [4.2, 1.22, 19.6], [1.68, 11.16, 6.71], [0.87, 7.92, 6.71], [2.55, 0.14, 7.44], [5.11, 9.88, 7.44], [2.49, 9.24, 7.68], [0.07, 12.48, 7.68], [3.49, 11.18, 8.36], [4.18, 7.93, 8.36], [1.62, 12.65, 9.42], [0.94, 9.4, 9.42], [2.61, 8.09, 10.16], [5.06, 11.34, 10.16], [2.53, 10.77, 10.49], [0.03, 7.52, 10.48], [3.48, 12.7, 11.26], [4.19, 9.45, 11.27], [1.64, 7.82, 12.21], [0.91, 11.06, 12.21], [2.6, 9.76, 12.98], [5.07, 6.52, 12.98], [2.51, 12.42, 13.33], [0.04, 9.18, 13.33], [3.47, 7.88, 14.11], [4.19, 11.12, 14.11], [1.61, 9.47, 15.08], [0.93, 12.77, 15.05], [2.57, 11.42, 15.82], [5.09, 8.14, 15.96], [2.53, 7.59, 16.23], [0.05, 10.87, 16.16], [3.47, 9.55, 16.86], [4.15, 12.8, 16.83], [1.67, 11.01, 17.96], [0.95, 7.74, 18.1], [2.65, 6.44, 18.89], [5.02, 9.74, 18.54], [2.54, 9.13, 18.85], [-0.0, 12.27, 18.72], [3.51, 11.06, 19.75], [4.19, 7.98, 19.72], [5.08, 8.68, 33.62], [4.94, 7.39, 32.24], [3.74, 8.68, 31.37], [1.28, 7.38, 31.08], [2.34, 8.68, 29.86], [3.46, 7.38, 28.83], [0.9, 8.68, 28.6], [4.91, 7.39, 27.48], [3.82, 8.68, 26.37], [1.26, 7.4, 26.17], [2.37, 8.68, 25.09], [3.44, 7.36, 23.82], [0.98, 8.69, 23.57], [4.92, 7.33, 22.79], [4.68, 8.55, 21.25], [5.08, 11.28, 33.62], [4.94, 9.98, 32.24], [3.74, 11.28, 31.37], [1.28, 9.98, 31.08], [2.34, 11.28, 29.86], [3.46, 9.98, 28.83], [0.9, 11.28, 28.6], [4.91, 9.98, 27.48], [3.81, 11.28, 26.38], [1.26, 9.98, 26.14], [2.37, 11.28, 25.08], [3.47, 9.98, 23.92], [0.88, 11.29, 23.67], [4.86, 10.05, 22.67], [3.61, 11.19, 21.41], [5.08, 0.9, 33.62], [4.94, 12.58, 32.24], [3.74, 0.9, 31.37], [1.28, 12.57, 31.08], [2.34, 0.9, 29.86], [3.46, 12.57, 28.83], [0.9, 0.9, 28.6], [4.91, 12.57, 27.48], [3.8, 0.9, 26.36], [1.25, 12.58, 26.13], [2.34, 0.91, 25.06], [3.43, 12.56, 23.87], [0.88, 0.9, 23.55], [4.83, 12.48, 22.66], [4.63, 0.99, 21.21], [5.08, 3.49, 33.62], [4.94, 2.2, 32.24], [3.74, 3.5, 31.37], [1.28, 2.2, 31.08], [2.34, 3.49, 29.86], [3.46, 2.19, 28.83], [0.9, 3.49, 28.6], [4.91, 2.2, 27.48], [3.82, 3.49, 26.39], [1.24, 2.18, 26.15], [2.38, 3.47, 25.13], [3.41, 2.23, 23.87], [0.91, 3.48, 23.73], [4.83, 2.32, 22.7], [3.6, 3.84, 21.46], [5.08, 6.09, 33.62], [4.94, 4.79, 32.24], [3.74, 6.09, 31.37], [1.28, 4.79, 31.08], [2.34, 6.09, 29.86], [3.46, 4.79, 28.83], [0.9, 6.09, 28.6], [4.91, 4.79, 27.48], [3.83, 6.1, 26.39], [1.28, 4.79, 26.18], [2.38, 6.11, 25.13], [3.46, 4.8, 24.0], [0.96, 6.07, 23.75], [4.91, 4.74, 22.79], [0.06, 6.02, 21.34]], "largest_force_eV_per_A": 0.078}, "notes_on_the_results": {"warnings": ["The joined cell has rearranged, moving an atom of O in MoO₂ by 1.4 Å, and another search could end elsewhere."]}, "run_times": ["structure search with the learned potential PET-MAD and D3 (155 atoms): 390 s on 16 vCPUs (AMD EPYC).", "r²SCAN+rVV10 relaxation of a slab in our DFT code, 3 runs (75 to 155 atoms): 131 to 846 s each on 16 vCPUs (Intel Xeon).", "r²SCAN+rVV10 single point of a slab in our DFT code, 3 runs (75 to 155 atoms): 135 to 457 s each on 16 vCPUs (Intel Xeon)."]}